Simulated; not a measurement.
{"formula": "PdS2", "space_group": "P2_1/c", "property": "band gap", "method": {"name": "HSE06, without phonons or spin–orbit coupling, but for the values that name the coupling", "program": "dft", "known_error": "In our tests on nine compounds of Pd, Pt or Ir without moments, none an oxide, fluoride or chloride, HSE06 missed the measured gap by 0.3 eV on average, either way."}, "notes": ["HSE06's band edges were sought on its k-mesh, at points where the ground state's bands lie at or near their edges, and where its own levels pointed to a narrower gap. So a place that symmetry doesn't fix is usually taken from those bands, and is only rough.", "Coordinates of k are in the reciprocal axes of the conventional cell."], "structure": {"cell": {"a": 3.982, "b": 5.441, "c": 5.551, "beta": 107.61}, "sites": [["Pd", "2a", 0, 0, 0], ["S", "4e", 0.1681, 0.1035, 0.6464]], "relaxed_in": "r²SCAN+rVV10", "starting_structure": "a calculated one from the Alexandria database"}, "values": {"band_gap_eV": 1.49, "gap_type": "indirect", "valence_top_at": "Γ", "conduction_bottom_at": "near k = (0.22, 0.4, −0.55)", "least_direct_gap_eV": 1.93, "least_direct_gap_at": "near k = (0, 0.29, 0)", "band_gap_with_spin_orbit_eV": 1.49}, "measured": ["Measured on PdS2 (Pbca): band gap 0.7 eV.", "Measured on PdS2 (Pbca): band gap 0.8 eV (powder, upper end of quoted experimental range 0.7-0.8 eV)."], "ground_state": {"method": "r²SCAN+rVV10", "program": "dft", "energy_above_hull_meV_per_atom": 0, "band_gap_eV": 0.68, "magnetic_order": "none"}, "notes_on_the_results": {"notes": ["Spin–orbit coupling doesn't change the gap in r²SCAN on this structure, and so is taken not to change HSE06's."]}, "run_times": {"this_property": ["HSE06 single point with band energies (6 atoms, 150 k-points, bands at 8 k-points): 68 s on 16 vCPUs (AMD EPYC).", "r²SCAN single point, 2 runs (6 atoms): 4 s (72 k-points) and 10 s (320 k-points) on 4 vCPUs (AMD EPYC).", "r²SCAN single point with band energies (6 atoms, 192 k-points, bands at 321 k-points): 6 s on 16 vCPUs (AMD EPYC).", "r²SCAN single point with band energies, 2 runs (6 atoms, 192 k-points): 7 s (bands at 29 k-points) and 7 s (bands at 15 k-points) on 4 vCPUs (AMD EPYC).", "r²SCAN+SOC single point with band energies (6 atoms, 150 k-points, with a search for the band edges over many further k-points): 60 s on 16 vCPUs (AMD EPYC).", "Together these used 38 vCPU-minutes.", "Of these, the runs added for a study of the band edges with spin–orbit coupling (methods run: r²SCAN, r²SCAN+SOC) used 19 vCPU-minutes.", "A calculation may also rest on runs that weren't added for it."]}}